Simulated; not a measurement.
{"formula": "InGaAs2", "space_group": "P-4m2", "property": "point defect", "of": {"defect": "Fe on Ga's site"}, "method": {"name": "HSE06 supercell at one k-point, with the atoms held where r²SCAN+rVV10 left them after a search in PBEsol, and corrected for its size", "program": "VASP 6.6.1, with our DFT code for the band gap and the permittivities, our DFT code for the step to the valence-band top, and pydefect 0.10.1 for the correction", "known_error": "Twelve levels of V to Ni in five semiconductors, none an oxide or halide, lay 0.2 eV too near the valence band on average and up to 0.75. Any check of this hybrid's levels against measurement, here or in the notes, used r²SCAN's step from the supercell's highest filled level to the valence-band top. None was repeated with the hybrid's own step, which is used here. That step is calculated in our DFT code, and is taken to be the same in VASP."}, "notes": ["Where Fe has a partly filled d or f shell, its levels are less sure, since its structures and spins are r²SCAN's, and a hybrid too can misplace such a shell.", "Only the nearest neighbours are listed, so longer bonds may be left out."], "caution": "Some of these results are doubtful; see the notes after them.", "values": {"host_band_gap_eV": 0.7, "stable_charges": [0, -1], "transition_levels": [{"charges": "0/-1", "above_valence_band_eV": 0.27, "below_conduction_band_eV": 0.44}]}, "structure": {"cell": {"a": 4.136, "c": 5.898}, "sites": [["In", "1a", 0, 0, 0], ["Ga", "1c", 0.5, 0.5, 0.5], ["As", "2g", 0, 0.5, 0.2702]], "relaxed_in": "r²SCAN+rVV10", "starting_structure": "a calculated one from the Materials Project"}, "ground_state": {"method": "r²SCAN+rVV10", "program": "our DFT code", "energy_above_hull_meV_per_atom": 23, "magnetic_order": "none"}, "notes_on_the_results": {"notes": ["Charges from +3 to −3 were calculated, in a supercell of 48 atoms whose images lie 11.0 Å apart. There, at one mean-value k-point, away from Γ, VASP relaxed 31 defect structures with PBEsol, and then, with r²SCAN+rVV10, the best at each charge that the defect held. A relaxation stops, often at its first step in the second functional, once it is predicted to gain under 4 meV more in the first or 8 meV in the second, and that gain is counted. One that runs out of steps may have up to 50 meV left. The size correction (after Kumagai and Oba) uses a static permittivity of 14.7 to 15.3 by axis. Across a direct gap of only 0.37 eV that permittivity may be too large, and so the correction too small.", "VASP then ran HSE06 on three of the defect's structures and on the perfect cell, with the atoms held. Those are the states that were stable in r²SCAN or might become so, and the hybrid hasn't tested any other charge. The valence-band top is the perfect cell's highest level, moved by HSE06's own step from its k-point to the true top, and the gap of 0.7 eV is HSE06's by our DFT code. The step from the perfect cell's highest filled level to the valence-band top is 0.54 eV, by two HSE06 runs in our DFT code on r²SCAN+rVV10's structures: the perfect supercell at its one k-point, and the crystal's own cell on a k-mesh. Having only one k-point shifts that level, usually downwards through the exact exchange, and counting the step from it cancels that error.", "As the Fermi level rises through the gap, the defect's charge goes from 0 to −1. (0/−1) lies 0.27 eV above the valence-band top and 0.44 eV below the conduction-band bottom. No positive state was found to be stable in the gap (though the crossing (+1/0) lies only 0.39 eV inside the valence band).", "Counting from the valence-band top, the study from r²SCAN+rVV10's energies, in the same gap, has (0/−1) at 0.54 eV.", "At a charge of −1, with four unpaired electrons and 94% of the atoms' spin on one Fe, it has 4 As at 2.42 Å, where Ga had 4 As at 2.47 Å. At a charge of 0, with five unpaired electrons and 86% of the atoms' spin on one Fe, it has 4 As at 2.42 Å, where Ga had 4 As at 2.47 Å.", "The remaining notes are on the crystal's structure and ground state.", "Another structure of this formula, one from Alexandria in space group I-42d, lies 15 meV per atom below the crystal.", "In r²SCAN+rVV10, a gap as narrow as this crystal's is often half the real one, or less."]}, "run_times": {"this_property": ["Our DFT code, r²SCAN single point, 2 runs (4 atoms): 5 s (96 k-points) and 10 s (392 k-points) on 4 vCPUs (AMD EPYC).", "Our DFT code, r²SCAN single point with band energies, 4 runs (4 atoms): from 6 s (216 k-points, bands at 3 k-points) to 14 s (216 k-points, bands at 138 k-points) on 4 vCPUs (AMD EPYC), summing to 34 s.", "Our DFT code, HSE06 single point with band energies (4 atoms, 245 k-points, bands at 1 k-point): 33 s on 16 vCPUs (AMD EPYC).", "Our DFT code, r²SCAN DFPT Γ-point phonons, permittivity and Born charges with their ground state (4 atoms, 392 k-points, further k-points of its own for the field's response): 38 s on 16 vCPUs (AMD EPYC).", "pydefect, finite-size charge corrections, 38 runs: 2 to 3 s each on 4 vCPUs, summing to 85 s.", "Our DFT code, HSE06 single point of the perfect supercell for the step to the valence-band top (48 atoms, 1 k-point): 44 s on 16 vCPUs (Intel Xeon).", "Our DFT code, HSE06 single point with band edges for the step to the valence-band top (4 atoms, 180 k-points): 35 s on 16 vCPUs (Intel Xeon).", "Its runs, timed or not, include those on the perfect crystal, and the semilocal search for the defect's structures."]}}